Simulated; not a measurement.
{"formula": "SiC", "space_group": "P6_3mc", "property": "a dopant's or impurity's charge states, levels and formation energy", "of": {"defect": "interstitial Cu"}, "series": ["Guests between the atoms in SiC (P6_3mc)", "Cu between the atoms in different crystals"], "results": {"r²SCAN": {"method": {"name": "r²SCAN supercell at one k-point, searched from several starting structures in PBEsol, corrected for its size, and set against HSE06's band edges, with the energies of the states that are stable or nearly so from a larger supercell of 184 atoms", "program": "VASP 6.6.1 for the supercells and the alignment of the band edges, and our DFT code for the host's permittivities, gap in HSE06 and competing phases, with our own scripts for the search, the relaxations and the size correction", "known_error": "As it's run here, against 10 measured levels of interstitials (all in Si or Ge), this method was 0.08 eV off on average, or 7% of the gap (18% at worst), where guessing mid-gap is 27% off. Any that it didn't find in the gap (2) count as at its edge. That passed our mark. The tests of the method as it's run here weren't blind: the calculation, and our rules for which values count, were refined after results on those cases had been seen, though nothing was fitted to them. Formation energies were checked only for 8 interstitial 3d metals in Si, and were 0.43 eV (16%) from measured ones on average, and mostly too low.", "formation_energies": "They are VASP's, all lowered by 0.03 eV, which is our DFT code's difference from it on single points at a charge of +1, each with its own elements. That is because VASP's PAW files here are lighter."}, "values": {"host_band_gap_in_HSE06_eV": 3.14, "stable_charges": [1, 0], "transition_levels": [{"charges": "+1/0", "rests_on": "a hydrogen-like model with r²SCAN's band mass", "above_valence_band_eV": 3.09, "below_conduction_band_eV": 0.05, "kind": "shallow donor"}], "formation_energy_with_fermi_level_at_valence_band_top_eV": {"+1": 3.21, "0": 6.3, "-1": 10.12}, "formation_energy_with_fermi_level_in_mid_gap_eV": 4.78, "growth_for_these_energies": {"favours_the_defect": "most", "chemical_potentials_from_elements_at_0_K_eV": {"Cu": 0.0}, "in_equilibrium_with": ["elemental Cu"]}}, "bader_charges": {"method": "Bader's partition of r²SCAN's density in our DFT code, on VASP's structures and spins, in units of e. They are usually much smaller than formal charges.", "by_the_cell's_charge": {"+1": {"guest": 0.33, "nearest_neighbours": [{"element": "Si", "count": 6, "mean_charge": 2.84, "in_the_perfect_crystal": 2.89}, {"element": "C", "count": 4, "mean_charge": -2.76, "in_the_perfect_crystal": -2.89}]}}}, "second_code": {"method": "Our DFT code repeated the stable states in r²SCAN as single points on VASP's structures and spins, with its own PAW files and its own energies of the elements. It then searched each for a lower electronic state, with the spin free and the atoms held. The structures, the band edges, any change in a larger supercell and any hydrogen-like estimate are taken from the first calculation, so those aren't checked.", "formation_energy_from_the_elements_in_mid_gap": {"VASP_eV": 4.81, "dft_eV": 4.78, "difference_as_percent": -0.6}, "search_by_charge": {"+1": "It found no state more than 0.05 eV lower."}}}, "HSE06": {"method": {"name": "HSE06 supercell at one k-point, with the atoms relaxed from where r²SCAN left them after a search in PBEsol, and corrected for its size, with r²SCAN's changes of energy in a larger supercell of 184 atoms", "program": "Our DFT code, after the semilocal runs in VASP 6.6.1, with our own scripts for the search, the relaxations and the size correction", "known_error": "As it's run here, against 9 measured levels of interstitials (all in Si or Ge), this method was 0.13 eV off on average, or 12% of the gap (28% at worst), where guessing mid-gap is 26% off. Any that it didn't find in the gap (2) count as at its edge. That missed our pass mark, since it lacked over a fifth of the levels. It gave no value for 1 more. The tests of the method as it's run here weren't blind: the calculation, and our rules for which values count, were refined after results on those cases had been seen, though nothing was fitted to them."}, "values": {"host_band_gap_eV": 3.14, "stable_charges": [1, 0], "transition_levels": [{"charges": "+1/0", "rests_on": "a hydrogen-like model with r²SCAN's band mass", "above_valence_band_eV": 3.09, "below_conduction_band_eV": 0.05, "kind": "shallow donor"}]}}, "DD-RSH-CAM": {"method": {"name": "DD-RSH-CAM supercell at one k-point, with the atoms relaxed from where r²SCAN left them after a search in PBEsol, and corrected for its size, with r²SCAN's changes of energy in a larger supercell of 184 atoms", "program": "Our DFT code, after the semilocal runs in VASP 6.6.1, with our own scripts for the search, the relaxations and the size correction", "known_error": "As it's run here, against 9 measured levels of interstitials (all in Si or Ge), this method was 0.23 eV off on average, or 20% of the gap (54% at worst), and mostly too high, where guessing mid-gap is 26% off. Any that it didn't find in the gap (2) count as at its edge. That missed our pass mark, since it lacked over a fifth of the levels. It gave no value for 1 more. The tests of the method as it's run here weren't blind: the calculation, and our rules for which values count, were refined after results on those cases had been seen, though nothing was fitted to them."}, "values": {"host_band_gap_eV": 3.34, "stable_charges": [1, 0], "transition_levels": [{"charges": "+1/0", "rests_on": "a hydrogen-like model with r²SCAN's band mass", "above_valence_band_eV": 3.29, "below_conduction_band_eV": 0.05, "kind": "shallow donor"}]}}}, "agreement": "The functionals r²SCAN, HSE06 and DD-RSH-CAM agree that this defect can turn positive (a donor level), and that it is stable at a charge of +1 and 0. A level counts here however deep it is, and needn't dope the crystal. The one level that can be compared is (+1/0): r²SCAN, HSE06 and DD-RSH-CAM make it shallow by the same hydrogen-like model, and differ by 1% of the gap. These results aren't independent: the hybrids start from r²SCAN's structures and spins, or from each other's, and try no other charge, and r²SCAN takes HSE06's band edges.", "formation_energy_from_the_elements_in_mid_gap": {"about": "The guest comes from its element at 0 K, and any atom that it replaces returns to its own, so no compound limits their chemical potentials. The Fermi level is in the middle of HSE06's gap, and each method has its own lowest charge there. The elements have r²SCAN's structures and magnetic orders in each method, but for weak moments and moves worth under 0.05 eV, and any change that r²SCAN found in a larger supercell is added in each. Unless it's noted otherwise, the r²SCAN and rev-vdW-DF2 values are VASP's, shifted by our DFT code's difference from it on single points in r²SCAN. The HSE06 value comes from the same code and supercells as its levels, with no dispersion forces. The rev-vdW-DF2 value comes from single points in VASP on r²SCAN's structures and spins, at each charge within 0.5 eV of the lowest in r²SCAN. HSE06's and rev-vdW-DF2's formation energies haven't been checked against measurements.", "r²SCAN": {"program": "VASP, shifted towards our DFT code", "charge": 1, "energy_eV": 4.78}, "HSE06": {"program": "our DFT code", "charge": 1, "energy_eV": 4.75, "by_charge_with_fermi_level_at_valence_band_top_eV": {"+1": 3.18}}, "rev-vdW-DF2": {"program": "VASP, shifted towards our DFT code", "charge": 1, "energy_eV": 4.87}, "agreement": {"on_the_sign": "they agree", "spread_eV": 0.12, "spread_as_percent_of_the_mean_size": 3}}, "explaining_quantities": {"about": "These are for the first supercell, and the charges that came out stable, except those whose energy is only an estimate. Each functional relaxes from the last one's structure, and stops once it's predicted to gain under 8 meV more (16 in r²SCAN, after its first step), so distances may be a few hundredths of an Å off its own minimum, or still the last one's. One k-point can split bonds that should be equal, by as much as 6% for a soft centre in a narrow gap, and so a splitting of that size doesn't show a real distortion. A guest's move off its site may be false too. Orbitals are Kohn–Sham ones at the supercell's one k-point, which misses the band edges, and count from that functional's own valence-band top with no correction for the cell's charge, so they aren't transition levels. The nearest atoms needn't all be bonded.", "host_band_edges_on_r²SCAN's_structure_with_the_mean_potentials_aligned": {"r²SCAN": {"valence_band_top_eV": 0.0, "conduction_band_bottom_eV": 2.61}, "HSE06": {"valence_band_top_eV": -0.48, "conduction_band_bottom_eV": 2.66}}, "host_static_permittivity_in_r²SCAN_principal_values": [9.8, 9.8, 10.4], "r²SCAN": {"moments_and_shares": "within VASP's atomic spheres", "by_charge": {"+1": {"no_atom_moved_in_this_functional": true, "nearest_atoms_Å": {"C": [1.96, 1.96, 1.96, 1.97], "Si": [2.3, 2.3, 2.3, 2.3, 2.3, 2.3]}, "largest_move_of_a_host_atom_Å": 0.12, "the_cell's_moment_μB": 0, "highest_filled_orbital": {"eV": -0.12, "percent_on_the_guest": 8}, "lowest_empty_orbital": {"eV": 2.95, "percent_on_the_guest": 2}}}}, "HSE06": {"moments_and_shares": "Hirshfeld's and Voronoi's, in our DFT code", "by_charge": {"+1": {"no_atom_moved_in_this_functional": true, "nearest_atoms_Å": {"C": [1.96, 1.96, 1.96, 1.97], "Si": [2.3, 2.3, 2.3, 2.3, 2.3, 2.3]}, "largest_move_of_a_host_atom_Å": 0.12, "the_cell's_moment_μB": 0, "highest_filled_orbital": {"eV": -0.15, "percent_on_the_guest": 3}, "lowest_empty_orbital": {"eV": 3.49, "percent_on_the_guest": 0}}}}, "DD-RSH-CAM": {"moments_and_shares": "Hirshfeld's and Voronoi's, in our DFT code", "by_charge": {"+1": {"no_atom_moved_in_this_functional": true, "nearest_atoms_Å": {"C": [1.96, 1.96, 1.96, 1.97], "Si": [2.3, 2.3, 2.3, 2.3, 2.3, 2.3]}, "largest_move_of_a_host_atom_Å": 0.12, "the_cell's_moment_μB": 0, "highest_filled_orbital": {"eV": -0.17, "percent_on_the_guest": 2}, "lowest_empty_orbital": {"eV": 3.7, "percent_on_the_guest": 0}}}}}, "structure": {"host": {"relaxed_in": "r²SCAN", "relaxed_by": "our DFT code", "cell": {"a": 3.078, "c": 10.077}, "sites": [["Si", "2a", 0, 0, 0], ["Si", "2b", "1/3", "2/3", 0.2501], ["C", "2a", 0, 0, 0.1874], ["C", "2b", "1/3", "2/3", 0.4381]], "starting_structure": "a calculated one from the Alexandria database"}, "defect_in_r²SCAN": {"supercell_vectors_Å": [[0.0, 0.0, 10.077], [9.233, 5.331, 0.0], [0.0, 10.662, 0.0]], "the_16_nearest_atoms_from_the_guest_by_charge_Å": {"+1": [["C", 1.6, -0.92, 0.65], ["C", 0.0, 1.85, 0.65], ["C", -1.61, -0.93, 0.65], ["C", 0.0, 0.0, -1.97], ["Si", 0.0, -1.88, 1.32], ["Si", 1.62, 0.94, 1.32], ["Si", -1.63, 0.94, 1.32], ["Si", -1.62, -0.94, -1.34], ["Si", 0.0, 1.87, -1.34], ["Si", 1.62, -0.93, -1.34], ["C", 0.0, -3.59, 0.62], ["C", 3.11, 1.79, 0.62], ["C", -3.11, 1.79, 0.62], ["C", -3.1, 0.01, -1.91], ["C", -1.54, -2.69, -1.91], ["C", 1.55, -2.69, -1.9]]}}}, "notes": {"on all the methods": ["Charges from +3 to −1 were calculated, in a supercell of 96 atoms whose images lie 10.1 Å apart. There, at one mean-value k-point, away from Γ, VASP relaxed 49 defect structures with PBEsol, and then, with r²SCAN, the best at each charge that the defect held. A relaxation stops, often at its first step in the second functional, once it is predicted to gain under 4 meV more in the first or 8 meV in the second (16 after its first step), and that gain is counted. One that runs out of steps may have up to 50 meV left. The size correction (after Kumagai and Oba) uses a static permittivity of 9.8 to 10.4 by axis. Of the structures in PBEsol, 24 began from random places, at charges of +1 and 0, and six of these came to no usable end. Where PBEsol left other forms near the best there, the lowest few were relaxed in r²SCAN too. Last, three in PBEsol began from the best structure of a nearby charge. That stage found no clearly lower state that is counted.", "At a charge of +1, it has 4 C at 1.96 Å and 6 Si at 2.30 Å.", "Only its likeliest places and some random ones were calculated, so a lower one may have been missed.", "A guest that takes a host atom's site, and leaves that atom between the others, can count as this defect too, but the search often misses such forms. The values aren't compared with those of the two as separate defects, which may cost less.", "Only the nearest neighbours are listed, so longer bonds may be left out.", "Every value leaves out spin–orbit coupling, which in r²SCAN hardly changes the host's gap.", "The host was relaxed with its symmetry kept. On a coarser k-mesh that both codes took, VASP's gap with the supercell's PAW files differs from our DFT code's in HSE06 by +0.004 eV (+0.1%), and in DD-RSH-CAM by +0.027 eV (+0.8%).", "DD-RSH-CAM's share of exact exchange comes from the electronic permittivity in r²SCAN, and wasn't made self-consistent. Fitted to the screening in the random-phase approximation on r²SCAN's bands, its inverse range is 1.45 Å⁻¹.", "The search can still miss a lower structure. In 91 settled defects of a random sample, twelve further random starting structures at each charge that they held lowered the least energy at some Fermi level by over 0.1 eV in 11, in r²SCAN's first supercell. The median of those falls was 0.4 eV (17% of the gap), and the largest 1.9 eV. Counting unstable charges too, 27 of 424 states fell by over 0.1 eV. This record's values include no such further random structures.", "To scale any error here, 0.1 eV is 3.2% of this crystal's gap in HSE06. The tests and other runs of ours that the methods' notes cite mostly used earlier builds of the programs."], "on r²SCAN": ["Aligned by the mean electrostatic potential, HSE06's valence-band top lies 0.48 eV below r²SCAN's, and its conduction-band bottom 0.05 eV above r²SCAN's, whose gap is 2.61 eV with the supercell's settings. Unless it is said below, a deep level stays put while those edges move, so its depth changes by that edge's shift.", "With r²SCAN, VASP also relaxed the states that are stable or nearly so in a larger supercell, of 184 atoms whose images lie 13.0 Å apart, and corrected them likewise. That changed their energies by −0.02 eV at +1 and −0.04 eV at 0. The results include those changes, while the structures are the first cell's. Any other charge takes the change of the nearest one that was repeated. Counting from the valence-band top, the first cell alone gave (+1/0) shallow, about 0.048 eV from the conduction-band bottom by a hydrogen-like model.", "The level (+1/0) is shallow: no deeper state of its electron was found by a search that began in PBEsol, and a hydrogen-like model with a calculated band mass of 0.35 free-electron masses binds it by roughly 0.048 eV. No negative state was found to be stable in the gap (though the crossing (+1/−1) lies only 0.32 eV inside the conduction band).", "At a charge of −1 it or the atoms near it can rearrange, but the best such structure that was found misses being stable by 0.68 eV where it comes nearest: it has 3 C at 1.94 Å and 6 Si at 2.21 to 2.33 Å.", "Where Cu has a partly filled d or f shell, its levels are less sure, since r²SCAN misplaces such a shell.", "HSE06 often makes so wide a gap too narrow, by a few tenths of an eV or, in the widest, by over 2 eV, so levels may lie further from one edge or both than is given, and one just inside the true gap may be missed. The edges' error also passes into the formation energies of charged states, and of those with a shallow or localised carrier.", "The chemical potentials rest on energies at 0 K in r²SCAN, by our DFT code, of the elements, the host and any competing phases, each relaxed within its symmetry and searched for lower magnetic states in small cells. Those phases were picked from lists of known and predicted crystals by earlier calculations and learned potentials' estimates, so one may have been missed. Unmeasured cells that seem to be only the host with a little of the guest weren't counted."], "on HSE06": ["Our DFT code then relaxed the perfect cell and four of the defect's structures in HSE06, on the same lattice. The perfect cell's atoms hardly moved. The valence-band top and the gap of 3.14 eV are HSE06's by our DFT code for the crystal's own cell, whose atoms were relaxed likewise, but on a k-mesh and with its symmetry kept. That hardly changed the gap.", "At each structure's end our DFT code searched for a lower electronic state, with the net spin free. The atoms were held in that search, so it can miss a state that is lower only once they have moved. For the states that count it found none more than 0.03 eV lower.", "With r²SCAN, VASP also relaxed the states that are stable or nearly so in a larger supercell, of 184 atoms whose images lie 13.0 Å apart, and corrected them likewise. That changed their energies by −0.02 eV at +1 and −0.04 eV at 0. HSE06 wasn't run in that cell, and its energies at those charges are given the same changes. Any other charge takes the change of the nearest one that was repeated.", "As the Fermi level rises through the gap, the defect's charge goes from +1 to 0. (+1/0) is shallow: no deeper state of its electron was found, and a hydrogen-like model with a calculated band mass of 0.35 free-electron masses binds it by roughly 0.048 eV. No negative state was found to be stable in the gap (though the crossing (+1/−1) lies only 0.25 eV inside the conduction band).", "Counting from the valence-band top, the study from r²SCAN's energies, in the same gap, has (+1/0) shallow, about 0.048 eV from the conduction-band bottom by a hydrogen-like model.", "At a charge of −1 it can rearrange, but the best such structure that was found misses being stable by 0.55 eV where it comes nearest: it has 3 C at 1.93 Å and 6 Si at 2.22 to 2.34 Å.", "The defect's own relaxation in HSE06 gained 0.00 eV at +1, 0.01 eV at 0 and 0.01 eV at −1.", "Where Cu has a partly filled d or f shell, its levels are less sure, since its starting structures and spins come from semilocal functionals, and a hybrid too can misplace such a shell.", "These further numbers aren't settled. Another state at a charge of 0 isn't counted, since some of the charge is in a band. If it is counted, then by HSE06's own states, at +1, 0 and −1, (+1/0) lies 0.04 eV inside the conduction band. The energy of so spread an electron depends on the cell. At its one k-point, the perfect crystal's lowest empty level lies 0.40 eV above the conduction-band bottom, and the electron gains up to 0.13 eV by exchange with itself.", "A shallow level's depth isn't the hybrid's own, since the model takes the mass and permittivity that the study in r²SCAN used. HSE06 often makes so wide a gap too narrow, by a few tenths of an eV or, in the widest, by over 2 eV, so levels may lie further from one edge or both than is given, and one just inside the true gap may be missed."], "on DD-RSH-CAM": ["Our DFT code then relaxed the perfect cell and four of the defect's structures in DD-RSH-CAM, on the same lattice. The perfect cell's atoms hardly moved. The valence-band top and the gap of 3.34 eV are DD-RSH-CAM's by our DFT code for the crystal's own cell, whose atoms were relaxed likewise, but on a k-mesh and with its symmetry kept. That hardly changed the gap. DD-RSH-CAM's share of exact exchange falls from 100% at short range to 15% at long range, which is the inverse of the crystal's electronic permittivity, and is half way between at 0.3 Å.", "At each structure's end our DFT code searched for a lower electronic state, with the net spin free. The atoms were held in that search, so it can miss a state that is lower only once they have moved. For the states that count it found none more than 0.03 eV lower.", "With r²SCAN, VASP also relaxed the states that are stable or nearly so in a larger supercell, of 184 atoms whose images lie 13.0 Å apart, and corrected them likewise. That changed their energies by −0.02 eV at +1 and −0.04 eV at 0. DD-RSH-CAM wasn't run in that cell, and its energies at those charges are given the same changes. Any other charge takes the change of the nearest one that was repeated.", "As the Fermi level rises through the gap, the defect's charge goes from +1 to 0. (+1/0) is shallow: no deeper state of its electron was found, and a hydrogen-like model with a calculated band mass of 0.35 free-electron masses binds it by roughly 0.048 eV. No negative state was found to be stable in the gap.", "Counting from the valence-band top, the study from r²SCAN's energies, in HSE06's gap of 3.1 eV, has (+1/0) shallow, about 0.048 eV from the conduction-band bottom by a hydrogen-like model.", "In DD-RSH-CAM some of the charge is in a band at a charge of −1, so that state is left out.", "The defect's own relaxation in DD-RSH-CAM gained 0.00 eV at +1 and 0.08 eV at 0.", "Where Cu has a partly filled d or f shell, its levels are less sure, since its starting structures and spins come from semilocal functionals, and a hybrid too can misplace such a shell.", "These further numbers aren't settled. Another state at a charge of 0 isn't counted, since some of the charge is in a band. If it is counted, then by DD-RSH-CAM's own states, at +1, 0 and −1, (+1/0) lies 0.09 eV below the conduction-band bottom. The energy of so spread an electron depends on the cell. At its one k-point, the perfect crystal's lowest empty level lies 0.41 eV above the conduction-band bottom, and the electron gains up to 0.27 eV by exchange with itself.", "A shallow level's depth isn't the hybrid's own, since the model takes the mass and permittivity that the study in r²SCAN used."]}, "run_times": ["HSE06 single point, with a search for lower states, in our DFT code (96 atoms): 147 s on 8 vCPUs (AMD EPYC).", "HSE06 relaxation, with a search for lower states, in our DFT code (96 atoms): 65 s on 8 vCPUs (AMD EPYC).", "HSE06 band edges of the host in our DFT code, 2 runs (8 atoms): 6 to 9 s each on 16 vCPUs (AMD EPYC).", "HSE06 relaxation of the host's own cell in our DFT code (8 atoms): 11 s on 8 vCPUs (AMD EPYC).", "HSE06 relaxation, with a search for lower states, in our DFT code, 4 runs (97 atoms): 13 to 23 s each on one H200.", "DD-RSH-CAM single point, with a search for lower states, in our DFT code (96 atoms): 237 s on 8 vCPUs (AMD EPYC).", "DD-RSH-CAM relaxation, with a search for lower states, in our DFT code, 2 runs (96 to 97 atoms): 75 to 325 s each on 8 vCPUs (AMD EPYC).", "DD-RSH-CAM band edges of the host in our DFT code, 2 runs (8 atoms): 7 to 9 s each on 16 vCPUs (AMD EPYC).", "DD-RSH-CAM relaxation of the host's own cell in our DFT code (8 atoms): 19 s on 8 vCPUs (AMD EPYC).", "DD-RSH-CAM relaxation, with a search for lower states, in our DFT code, 3 runs (97 atoms): 27 to 56 s each on one H200.", "HSE06 single point of a reference in our DFT code (1 atoms): 20 s on 8 vCPUs (AMD EPYC).", "r²SCAN single point, with a search for lower states, in our DFT code, 2 runs (96 to 97 atoms): 49 to 69 s each on 8 vCPUs (AMD EPYC).", "r²SCAN single point of a reference in our DFT code (1 atoms): 4 s on 8 vCPUs (AMD EPYC)."]}